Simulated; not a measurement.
{"formula": "Ni2RhPt6", "space_group": "C2/m", "property": "plasma frequency and Fermi velocity", "method": {"name": "r²SCAN", "program": "The DFT code and BoltzTraP2 26.3.1", "known_error": "In our tests on 28 metals, its plasma frequencies missed the measured ones by 13% in the median and were mostly too high, most of all in the magnets Fe and FeSn, at 1.7 and 2.6 times the measured."}, "notes": ["BoltzTraP2 interpolated the bands from 1594 irreducible k-points. The sums over the Fermi surface are at 300 K, without spin–orbit coupling. The plasma frequency is Drude's, unscreened. All electrons are taken to have one mean free path λ, which isn't calculated. Correlations that make electrons heavier are left out.", "These are the figures of the magnetic order that is given, and can change much with that order.", "The remaining notes are on the crystal's structure and ground state.", "r²SCAN can give a metal moments that are too large, or that the real one lacks, and can choose the wrong order."], "values": {"plasma_frequency_eV": 5.95, "rms_fermi_velocity_1e5_m_per_s": 5.34, "resistivity_times_mean_free_path_1e-16_ohm_m2": 7.99, "lowest_plasma_frequency_eV": 3.52, "highest_plasma_frequency_eV": 7.38, "resistivity_times_mean_free_path_along_best_axis_1e-16_ohm_m2": 5.23, "resistivity_times_mean_free_path_along_worst_axis_1e-16_ohm_m2": 20.3}, "structure": {"cell": {"a": 14.108, "b": 2.736, "c": 8.198, "beta": 124.97}, "sites": [["Ni", "4i", 0.336, 0, 0.6688], ["Rh", "2a", 0, 0, 0], ["Pt", "4i", 0.005, 0, 0.333], ["Pt", "4i", 0.3247, 0, 0.3418], ["Pt", "4i", 0.3357, 0, 0.9965]], "relaxed_in": "r²SCAN", "starting_structure": "a calculated one from the Alexandria database"}, "ground_state": {"method": "r²SCAN", "program": "dft", "energy_above_hull_meV_per_atom": 11, "magnetic_order": "antiferromagnetic"}, "notes_on_the_results": {"notes": ["The plasma frequency is 7.38 eV along b, 6.27 at 19° from the normal to the ab plane and 3.52 at 19° from a, with a root mean square of 5.95. On their own k-mesh, these sums have 0.68 states per eV and atom at the Fermi level.", "The resistivity times λ is 5.23 × 10⁻¹⁶ Ω m² along b, 7.41 at 18° from the normal to the ab plane and 20.3 at 18° from a, with a harmonic mean of 7.99."]}, "run_times": {"this_property": ["r²SCAN single point with band energies, 18 runs (18 atoms, 324 k-points, spin-polarised): from 60 s (bands at 91 k-points) to 2.2 min (bands at 160 k-points) on 16 vCPUs (AMD EPYC), summing to 25 min.", "BoltzTraP2, band interpolation and Boltzmann transport, 4 runs (18 atoms, 44 bands): from 11 s (91 irreducible k-points) to 29 s (1,594 irreducible k-points) on 4 vCPUs (AMD EPYC), summing to 67 s.", "Together these used 6.9 vCPU-hours."]}}